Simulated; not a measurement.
{"formula": "SrCa2Ga", "space_group": "Cmcm", "property": "magnetic moments under pressure", "method": {"name": "r²SCAN, from cells of slightly less and more volume with the shape and atoms relaxed, at 0 K", "program": "dft", "known_error": "In our tests of r²SCAN on three strongly magnetic metals, the net moment's fall with pressure was within 12% of the measured one in two of them, but three times too small in YFe₂, and in 29 crystals whose d ln m/d ln V was 1 or more, another meta-GGA found no magnetic order in half, and typically differed by a factor of two in the rest."}, "caution": "The crystal's structure or ground state is in some doubt; see the notes after the results.", "values": {"log_moment_slope_with_log_volume": -0.83, "hydrostatic_bulk_modulus_GPa": 22.1}, "structure": {"cell": {"a": 5.254, "b": 12.6, "c": 8.567}, "sites": [["Sr", "4c", 0, 0.0557, 0.25], ["Ca", "8f", 0, 0.3411, 0.0477], ["Ga", "4c", 0, 0.7942, 0.25]], "relaxed_in": "r²SCAN", "starting_structure": "a calculated one from the Alexandria database"}, "ground_state": {"method": "r²SCAN", "program": "dft", "energy_above_hull_meV_per_atom": 26, "magnetic_order": "ferromagnetic", "kind_of_order_is_decided_in_this_method": false}, "notes_on_the_results": {"notes": ["With 2% less and more volume (steps of 0.02 in ln V), and the shape and atoms relaxed, in the same magnetic order, the pressure changes by +0.46 and −0.43 GPa, which is a bulk modulus of 22.1 GPa. Each 1% of volume changes a by 0.16%, b by 0.29% and c by 0.56%.", "The integral of the spin density's size, which is 0.25 μB per atom, changes by +1.53% when squeezed and by −1.80% when stretched, so d ln m/d ln V is −0.83. The net moment changes by +0.012 and −0.016 μB per formula unit.", "The remaining notes are on the crystal's structure and ground state.", "The magnetic order is undecided, since a rougher run with opposed spins, which are slight within the atomic spheres, ended near or below parallel spins and wasn't followed up. DFT often gives a metal weak moments that the real one lacks, so this one's may not be real."]}, "run_times": {"this_property": ["r²SCAN relaxation in a fixed cell, 8 runs (8 atoms, 320 k-points, spin-polarised): from 18 s (1 step) to 64 s (4 steps) on 16 vCPUs, summing to 5.0 min."]}}